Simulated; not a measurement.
{"formula": "AgCuHgF6", "space_group": "P4_2nm", "property": "refractive index and optical absorption", "method": {"name": "r²SCAN by independent particles, moved to HSE06's gap, without excitons, local fields, phonons or spin–orbit coupling", "program": "dft", "known_error": "We have no test on magnets, and in our tests on 54 other crystals with direct gaps over 1.2 eV, it missed the refractive index measured below the gap by 3% on average."}, "notes": ["In a magnet one shift for all transitions is crude, and those within an ion's own shell, which colour many such crystals, are missing. If p, d or f levels of Hg form a band edge, spin–orbit coupling mixes them, which can brighten a weak or forbidden transition, though not one that parity forbids.", "HSE06 can hold up moments and open a false gap in a compound of more than divalent copper that is really a metal.", "The onsets share the error of HSE06's gap. In our tests on 44 magnetic insulators of 3d metals, HSE06 missed the measured gap, mostly an edge of absorption, by 0.7 eV on average, and was usually too wide.", "The remaining notes are on the crystal's structure and ground state.", "r²SCAN can choose the wrong magnetic order, or give one to a crystal that really has none."], "caution": "Some of these results are doubtful; see the notes after them.", "structure": {"cell": {"a": 4.99, "c": 10.2}, "sites": [["Ag", "2a", 0, 0, 0], ["Cu", "2a", 0, 0, 0.3372], ["Hg", "2a", 0, 0, 0.6717], ["F", "4c", 0.184, 0.184, 0.1943], ["F", "4c", 0.1834, 0.1834, 0.4783], ["F", "4c", 0.23, 0.23, 0.836]], "relaxed_in": "r²SCAN", "starting_structure": "a calculated one from the Alexandria database"}, "values": {"refractive_index_at_long_wavelengths": 3.11, "electronic_permittivity": 9.65, "refractive_index_at_589_nm": 1.07, "refractive_index_at_589_nm_by_polarisation": {"across c": 0.98, "along c": 1.22}, "birefringence_at_long_wavelengths": 0.605, "birefringence_at_589_nm": 0.24, "abbe_number": null, "onset_of_direct_absorption_at_1_per_μm_eV": 0.79, "onset_above_band_gap_eV": 0.02, "onset_of_direct_absorption_at_10_per_μm_eV": 0.83, "direct_absorption_at_589_nm_per_μm": 8.0, "efficiency_of_an_ideal_solar_cell_0.5_μm_thick_by_direct_absorption_percent": 24.7}, "ground_state": {"method": "r²SCAN", "program": "dft", "energy_above_hull_meV_per_atom": 32, "magnetic_order": "ferromagnetic"}, "notes_on_the_results": {"notes": ["Every transition is moved up by 0.37 eV, which makes the least direct gap 0.79 eV, as in HSE06. That is also its band gap, to within 0.02 eV.", "The transition across r²SCAN's least direct gap, at A, is weak: its Kane energy 2|p|²/m is 0.05 eV, as a mean over polarisations (0.00 across c and 0.14 along c). That is summed over the 2 transitions within about 0.03 eV of the lowest. No transition at that point up to 3.0 eV higher has a mean Kane energy of 1 eV. But absorption is strong just above that gap, so the transition across the least direct gap doesn't describe the edge.", "Up to 8 eV, the mean ε₂, smoothed by 0.1 eV, has peaks of 21 at 1.0 eV, 2.0 at 2.8 eV and 2.0 at 5.1 eV.", "Light of 589 nm lies above the direct gap, so the index there is the real part of a complex one, which we haven't tested and which can change fast with the wavelength. The mean index rises by 0.8827 from 656 to 486 nm, for an Abbe number of 0.1, which doesn't count, since the crystal absorbs at or near those wavelengths.", "Sunlight (AM1.5G) offers 56.5 mA/cm² above the band gap of 0.77 eV, of which a film 500 nm thick on a mirror, with no reflection at its front, absorbs 55.2. With only the radiative loss of a perfect absorber with that gap, a film's efficiency would be 24.7%.", "Where absorption is strong near so narrow a direct gap, a small error in that gap changes the index greatly, even at long wavelengths. So the index, the permittivity and any birefringence may be far off.", "The remaining notes are on the crystal's structure and ground state.", "Without a U, the gap in r²SCAN of a compound with moments on an open d shell can be several times too narrow."]}, "run_times": {"this_property": ["HSE06 single point with band energies, 2 runs (18 atoms, 36 k-points, bands at 6 k-points, spin-polarised): 83 s to 2.9 min each on 16 vCPUs (Intel Xeon).", "PBEsol+U single point, 6 runs (18 atoms, 8 k-points, spin-polarised): 8 to 12 s each on 4 vCPUs (Intel Xeon), summing to 60 s.", "PBEsol+U search for the lowest filling of the orbitals (18 atoms, 8 k-points, spin-polarised, light settings): 2.3 min on 4 vCPUs (Intel Xeon).", "r²SCAN single point with independent-particle optics (18 atoms, 144 k-points, 157 bands, k·p interpolation between the k-points, spin-polarised): 3.2 min on 4 vCPUs (Intel Xeon).", "r²SCAN single point with independent-particle optics (18 atoms, 144 k-points, 1 k-point for the optics, 22 empty bands, spin-polarised): 2.1 min on 4 vCPUs (Intel Xeon).", "Together these used 1.7 vCPU-hours."]}}